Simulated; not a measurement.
{"formula": "InAl2P3", "space_group": "Cc", "property": "point defect", "of": {"defect": "P on Al's site", "site": ["Al", "4a", 0.0002, 0.4172, 1]}, "method": {"name": "HSE06 supercell at one k-point, with the atoms held where r²SCAN left them after a search in PBEsol, and corrected for its size", "program": "VASP 6.6.1, with our DFT code for the band gap and the permittivities, and pydefect 0.10.1 for the correction", "known_error": "This sort of defect wasn't checked systematically, but donors' levels deeper than 0.1 eV were 0.3 eV from measured ones on average, and anion vacancies' 0.5 eV."}, "notes": ["Only the nearest neighbours are listed, so longer bonds may be left out.", "The remaining notes are on the crystal's structure and ground state.", "The gap in r²SCAN is typically 20 to 30% too narrow, by our tests."], "caution": "Some of these results are doubtful; see the notes after them.", "values": {"host_band_gap_eV": 2.32, "stable_charges": [2, 1, 0, -1], "transition_levels": [{"charges": "+2/+1", "above_valence_band_eV": 1.32, "below_conduction_band_eV": 1.0}, {"charges": "+1/0", "above_valence_band_eV": 1.41, "below_conduction_band_eV": 0.91}, {"charges": "0/-1", "above_valence_band_eV": 2.23, "below_conduction_band_eV": 0.09}]}, "structure": {"cell": {"a": 6.87, "b": 11.917, "c": 6.865, "beta": 109.34}, "sites": [["In", "4a", 0, 0.0863, 0], ["Al", "4a", 0.0002, 0.4172, 1], ["Al", "4a", 0.0007, 0.2535, 0.5006], ["P", "4a", 0.1067, 0.4179, 0.3672], ["P", "4a", 0.1331, 0.2609, 0.869], ["P", "4a", 0.137, 0.093, 0.3906]], "relaxed_in": "r²SCAN", "starting_structure": "a calculated one from the Alexandria database"}, "ground_state": {"method": "r²SCAN", "program": "our DFT code", "energy_above_hull_meV_per_atom": 3, "magnetic_order": "none"}, "notes_on_the_results": {"notes": ["Charges from +2 to −2 were calculated, in a supercell of 48 atoms whose images lie 10.5 Å apart. There, at one mean-value k-point, away from Γ, VASP relaxed 21 defect structures with PBEsol, and then, with r²SCAN, the best at each charge that the defect held. A relaxation stops, often at its first step in the second functional, once it is predicted to gain under 4 meV more in the first or 8 meV in the second, and that gain is counted. One that runs out of steps may have up to 50 meV left. The size correction (after Kumagai and Oba) uses a static permittivity of 10.4 to 10.5 by axis. Of two sites it is on the one that is lowest at a charge of +2, by 0.07 eV in PBEsol. Its other charges were started only there, and on another site its levels may differ.", "VASP then ran HSE06 on five of the defect's structures and on the perfect cell, with the atoms held. Those are the states that were stable in r²SCAN or might become so, and the hybrid hasn't tested any other charge. The valence-band top is the perfect cell's highest level, moved by r²SCAN's step from its k-point to the true top, and the gap of 2.3 eV is HSE06's by our DFT code.", "As the Fermi level rises through the gap, the defect's charge goes from +2 to +1, then 0, then −1. (+2/+1) lies 1.32 eV above the valence-band top and 1.00 eV below the conduction-band bottom. (+1/0) lies 1.41 eV above the valence-band top and 0.91 eV below the conduction-band bottom. (0/−1) lies 2.23 eV above the valence-band top and 0.09 eV below the conduction-band bottom.", "Counting from the valence-band top, the study from r²SCAN's energies, in the same gap, has (+2/+1) at 1.24 eV; (+1/0) at 1.48 eV; (0/−1) at 2.16 eV.", "At a charge of +2, it has 4 P at 2.23 to 2.27 Å, where Al had 4 P at 2.37 Å. At a charge of +1, with one unpaired electron and 75% of the atoms' spin on four P, it has 4 P at 2.29 to 2.39 Å, where Al had 4 P at 2.37 Å. At a charge of 0, it has 3 P at 2.21 to 2.26 Å, where Al had 4 P at 2.37 Å (of which 1 P is now 3.54 Å away), and lies 1.3 Å off the site. At a charge of −1, with one unpaired electron and 68% of the atoms' spin on two P, it has 3 P at 2.21 to 2.47 Å, where Al had 4 P at 2.37 Å (of which 1 P is now 3.37 Å away), and lies 1.1 Å off the site.", "The charge +1 is stable by only 0.04 eV, which is within this method's error, so it may not be stable at all. The level (0/−1) lies so near the conduction-band bottom that the charge −1 may not be stable."]}, "run_times": {"this_property": ["Our DFT code, r²SCAN single point (12 atoms, 36 k-points): 9 s on 4 vCPUs (Intel Xeon 6975P-C).", "Our DFT code, HSE06 single point (12 atoms, 36 k-points): 42 s on 16 vCPUs (AMD EPYC).", "Our DFT code, r²SCAN single point with band energies (12 atoms, 80 k-points, bands at 4 k-points): 13 s on 4 vCPUs (Intel Xeon Platinum 8375C).", "Our DFT code, r²SCAN DFPT Γ-point phonons, permittivity and Born charges with their ground state (12 atoms, 4×4×4 k-mesh, 6×6×6 k-mesh for the density and further k-points of its own for the field's response): 7 s on one H100 GPU.", "pydefect, finite-size charge corrections, 24 runs: 2 to 3 s each on 4 vCPUs, summing to 50 s.", "Its runs, timed or not, include those on the perfect crystal, and the semilocal search for the defect's structures."]}}